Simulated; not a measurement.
{"formula": "C12H9Cl2CuN3S", "space_group": "Cc", "property": "electric field gradients and quadrupole couplings", "method": {"name": "r²SCAN+rVV10", "program": "dft", "known_error": "In our tests on 74 crystals, none a known magnet or with a U, 83 quadrupole couplings lay typically 10% from the measured ones, but small ones can be far off, and in four salts with nearly degenerate d orbitals Fe's Mössbauer splittings were mostly 1.6 to 3 times too large."}, "notes": ["The gradients are for atoms at rest. Vzz is the tensor's principal value of largest size. A coupling is the size of eQVzz/h, for the isotope's tabulated quadrupole moment Q (Stone, IAEA, INDC(NDS)-0833, 2021). A site's number counts its element's sites in the structure's order.", "The gradients are those of the magnetic state, whose order, uneven filling of the orbitals or slight distortion can give a site a gradient or an asymmetry that the structure's symmetry forbids. Where it makes a site's atoms differ, the largest is given. An NQR line leaves out the hyperfine field of that order, which would split it.", "Our tests had no ²H, and no ¹⁴N in a molecule. Where water or a CH₃, NH₃ or NH₄ group turns, a measured coupling is an average, and can be far smaller.", "The remaining notes are on the crystal's structure and ground state.", "r²SCAN binds monovalent Cu in halides too weakly against divalent Cu and the metal, by 0.3 to 0.5 eV for each Cu atom in our tests against measurement. So it makes the real CuCl, CuBr and CuI unstable, and halides with less Cu too stable.", "Without a U, the gap in r²SCAN+rVV10 of a compound with moments on an open d shell can be several times too narrow.", "r²SCAN+rVV10 can choose the wrong magnetic order, or give one to a crystal that really has none."], "caution": "Some of these results are doubtful; see the notes after them.", "values": {"sites": {"Cu": {"Vzz_1e21_V_per_m2": -8.34, "asymmetry": 0.86, "Vzz_axis": "at 90° to its shortest bond (to N)", "isotope": "63Cu", "quadrupole_coupling_size_MHz": 44.4, "highest_NQR_line_MHz": 24.8}, "C1": {"Vzz_1e21_V_per_m2": 3.25, "asymmetry": 0.23}, "C2": {"Vzz_1e21_V_per_m2": 4.03, "asymmetry": 0.07}, "C3": {"Vzz_1e21_V_per_m2": 2.65, "asymmetry": 0.27}, "C4": {"Vzz_1e21_V_per_m2": -2.05, "asymmetry": 0.11}, "C5": {"Vzz_1e21_V_per_m2": 2.82, "asymmetry": 0.13}, "C6": {"Vzz_1e21_V_per_m2": 2.03, "asymmetry": 0.89}, "C7": {"Vzz_1e21_V_per_m2": 3.32, "asymmetry": 0.85}, "C8": {"Vzz_1e21_V_per_m2": -2.79, "asymmetry": 0.21}, "C9": {"Vzz_1e21_V_per_m2": -1.88, "asymmetry": 0.73}, "C10": {"Vzz_1e21_V_per_m2": 3.21, "asymmetry": 0.05}, "C11": {"Vzz_1e21_V_per_m2": 2.62, "asymmetry": 0.4}, "C12": {"Vzz_1e21_V_per_m2": 3.32, "asymmetry": 0.12}, "N1": {"Vzz_1e21_V_per_m2": 5.99, "asymmetry": 0.16, "isotope": "14N", "quadrupole_coupling_size_MHz": 2.96, "highest_NQR_line_MHz": 2.34}, "N2": {"Vzz_1e21_V_per_m2": -5.99, "asymmetry": 0.04, "isotope": "14N", "quadrupole_coupling_size_MHz": 2.96, "highest_NQR_line_MHz": 2.25}, "N3": {"Vzz_1e21_V_per_m2": -7.52, "asymmetry": 0.36, "isotope": "14N", "quadrupole_coupling_size_MHz": 3.72, "highest_NQR_line_MHz": 3.12}, "H1": {"Vzz_1e21_V_per_m2": 2.71, "asymmetry": 0.08, "isotope": "2H", "quadrupole_coupling_size_MHz": 0.187, "highest_NQR_line_MHz": 0.144}, "H2": {"Vzz_1e21_V_per_m2": 2.7, "asymmetry": 0.09, "isotope": "2H", "quadrupole_coupling_size_MHz": 0.187, "highest_NQR_line_MHz": 0.144}, "H3": {"Vzz_1e21_V_per_m2": 2.87, "asymmetry": 0.05, "isotope": "2H", "quadrupole_coupling_size_MHz": 0.198, "highest_NQR_line_MHz": 0.151}, "H4": {"Vzz_1e21_V_per_m2": 2.9, "asymmetry": 0.05, "isotope": "2H", "quadrupole_coupling_size_MHz": 0.201, "highest_NQR_line_MHz": 0.153}, "H5": {"Vzz_1e21_V_per_m2": 2.78, "asymmetry": 0.06, "isotope": "2H", "quadrupole_coupling_size_MHz": 0.192, "highest_NQR_line_MHz": 0.147}, "H6": {"Vzz_1e21_V_per_m2": 2.87, "asymmetry": 0.04, "isotope": "2H", "quadrupole_coupling_size_MHz": 0.199, "highest_NQR_line_MHz": 0.151}, "H7": {"Vzz_1e21_V_per_m2": 2.83, "asymmetry": 0.06, "isotope": "2H", "quadrupole_coupling_size_MHz": 0.196, "highest_NQR_line_MHz": 0.149}, "H8": {"Vzz_1e21_V_per_m2": 2.91, "asymmetry": 0.08, "isotope": "2H", "quadrupole_coupling_size_MHz": 0.201, "highest_NQR_line_MHz": 0.155}, "H9": {"Vzz_1e21_V_per_m2": 3.06, "asymmetry": 0.21, "isotope": "2H", "quadrupole_coupling_size_MHz": 0.211, "highest_NQR_line_MHz": 0.17}, "S": {"Vzz_1e21_V_per_m2": -28.4, "asymmetry": 0.84, "isotope": "33S", "quadrupole_coupling_size_MHz": 47.6, "highest_NQR_line_MHz": 26.5}, "Cl1": {"Vzz_1e21_V_per_m2": 12.5, "asymmetry": 0.22, "isotope": "35Cl", "quadrupole_coupling_size_MHz": 24.7, "highest_NQR_line_MHz": 12.4}, "Cl2": {"Vzz_1e21_V_per_m2": 13.6, "asymmetry": 0.23, "isotope": "35Cl", "quadrupole_coupling_size_MHz": 26.8, "highest_NQR_line_MHz": 13.5}}}, "structure": {"cell": {"a": 8.982, "b": 22.102, "c": 6.896, "beta": 116.38}, "sites": [["Cu", "4a", -0.0004, 0.0826, -0.0081], ["C", "4a", 0.0203, 0.4204, 0.7678], ["C", "4a", 0.0708, 0.3611, 0.7638], ["C", "4a", 0.1019, 0.1721, 0.5186], ["C", "4a", 0.1574, 0.1142, 0.596], ["C", "4a", 0.2159, 0.2169, 0.535], ["C", "4a", 0.2808, 0.0076, 0.183], ["C", "4a", 0.2865, 0.1694, 0.1168], ["C", "4a", 0.3262, 0.1003, 0.6781], ["C", "4a", 0.352, 0.0683, 0.1942], ["C", "4a", 0.3837, 0.2029, 0.619], ["C", "4a", 0.4394, 0.1444, 0.6876], ["C", "4a", 0.4531, 0.1844, 0.1888], ["N", "4a", 0.1191, 0.0053, 0.1059], ["N", "4a", 0.2371, 0.1128, 0.1191], ["N", "4a", 0.3821, 0.0411, 0.745], ["H", "4a", 0.0701, 0.3669, 0.2493], ["H", "4a", 0.1124, 0.4562, 0.8253], ["H", "4a", 0.1744, 0.2624, 0.479], ["H", "4a", 0.2015, 0.3516, 0.8187], ["H", "4a", 0.1889, 0.2031, 0.0536], ["H", "4a", 0.471, 0.2375, 0.6253], ["H", "4a", 0.4868, 0.2313, 0.1861], ["H", "4a", 0.4704, 0.3178, 0.951], ["H", "4a", 0.5082, 0.0354, 0.8144], ["S", "4a", 0.0169, 0.0598, 0.605], ["Cl", "4a", 0.2767, 0.4506, 0.5305], ["Cl", "4a", 0.3778, 0.3327, 0.3175]], "relaxed_in": "r²SCAN+rVV10", "starting_structure": "a measured one from the Crystallography Open Database"}, "ground_state": {"method": "r²SCAN+rVV10", "program": "dft", "energy_above_hull_meV_per_atom": 274, "magnetic_order": "ferromagnetic", "kind_of_order_is_decided_in_this_method": false}, "notes_on_the_results": {"notes": ["By Löwdin's projections, Cu's d orbitals hold 9.39 electrons, and dxy + dx²−y² − (dxz + dyz)/2 − dz² is −0.48, with z along the axis of Vzz. These counts move charge from anions to cations, so they compare only between sites with like neighbours, and to about 0.03 electron. A positive imbalance makes Vzz more positive, but uneven p orbitals, which aren't counted, often outweigh it.", "Where the asymmetry is near 1, Vzz's sign and axis say little.", "The remaining notes are on the crystal's structure and ground state.", "The magnetic order is undecided, since the lowest states are too close to rank with confidence."]}, "run_times": {"this_property": ["r²SCAN+rVV10 single point with electric field gradients (56 atoms, 80 k-points, spin-polarised): 2.0 min on 16 vCPUs (AMD EPYC).", "r²SCAN+rVV10 single point (56 atoms, 80 k-points, spin-polarised): 2.3 min on 16 vCPUs (AMD EPYC).", "Together these used 69 vCPU-minutes."]}}